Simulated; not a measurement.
{"formula": "MgMoN2", "space_group": "P6_3/mmc", "property": "point defect", "of": {"defect": "interstitial Mo"}, "method": {"name": "r²SCAN supercell at one k-point, searched from several starting structures in PBEsol, corrected for its size, and set against HSE06's band edges", "program": "VASP 6.6.1, with our DFT code for the band edges and the permittivity, and pydefect 0.10.1 for the correction", "known_error": "This sort of defect wasn't checked systematically, but donors' levels deeper than 0.1 eV were 0.4 eV from measured ones on average, and anion vacancies' 0.6 eV; formation energies were 0.5 eV off for Schottky and Frenkel pairs, nearly all in halides, and a like calculation of neutral oxygen vacancies was 0.8 eV off."}, "notes": ["Charges from +4 to −2 were calculated, in a supercell of 96 atoms whose images lie 10.1 Å apart. There, at one mean-value k-point, away from Γ, VASP relaxed 16 defect structures with PBEsol, and then, with r²SCAN, the best at each charge that the defect held. A relaxation stops, often at its first step in the second functional, once it is predicted to gain under 4 meV more in the first or 8 meV in the second, and that gain is counted. One that runs out of steps may have up to 50 meV left. The size correction (after Kumagai and Oba) uses a static permittivity of 11.0 to 17.3 by axis.", "Where Mo has a partly filled d or f shell, its levels are less sure, since r²SCAN misplaces such a shell.", "N₂ is taken as no richer than at 1000 K and 1 bar, and all else is at 0 K."], "caution": "Some of these results are doubtful; see the notes after them.", "structure": {"cell": {"a": 2.909, "c": 10.527}, "sites": [["Mg", "2a", 0, 0, 0], ["Mo", "2c", "1/3", "2/3", 0.25], ["N", "4f", "1/3", "2/3", 0.6275]], "relaxed_in": "r²SCAN", "starting_structure": "a measured one from the Crystallography Open Database"}, "values": {"host_band_gap_eV": 1.24, "stable_charges": null, "transition_levels": [{"charges": "+3/+2", "above_valence_band_eV": null, "below_conduction_band_eV": null}, {"charges": "+2/+1", "above_valence_band_eV": null, "below_conduction_band_eV": null}, {"charges": "+1/0", "above_valence_band_eV": 0.65, "below_conduction_band_eV": 0.6}], "formation_energy_with_fermi_level_at_valence_band_top_eV": {"+3": 12.63, "+2": null, "+1": 13.18, "0": 13.83, "-1": 15.15}, "formation_energy_with_fermi_level_in_mid_gap_eV": null, "growth_for_these_energies": {"favours_the_defect": "most", "chemical_potentials_from_elements_at_0_K_eV": {"Mo": 0.0}, "in_equilibrium_with": ["elemental Mo"]}, "opposite_growth": {"chemical_potentials_from_elements_at_0_K_eV": {"Mo": -1.35}, "in_equilibrium_with": ["N₂ gas at 1000 K and 1 bar", "solid Mg₃N₂ from the Materials Project"], "adds_to_formation_energy_eV": 1.35}, "unpaired_electrons": {"+3": 1, "+2": 0, "+1": 1, "0": 0}, "capture_of_a_carrier": {"charge_before": 0, "captures": "hole", "zero_phonon_line_eV": 0.65, "relaxation_energy_eV": 0.17, "mean_phonon_energy_meV": 41, "huang_rhys_factor": 4.1, "classical_barrier_to_nonradiative_capture_eV": 0.34, "emission_peak_if_radiative_eV": 0.48, "emission_width_at_300_K_eV": 0.24}}, "ground_state": {"method": "r²SCAN", "program": "our DFT code", "energy_above_hull_meV_per_atom": 0, "magnetic_order": "none"}, "notes_on_the_results": {"notes": ["Aligned by the mean electrostatic potential, HSE06's valence-band top lies 0.35 eV below r²SCAN's, and its conduction-band bottom 0.05 eV above r²SCAN's, whose gap is 0.84 eV with the supercell's settings. Unless it is said below, a deep level stays put while those edges move, so its depth changes by that edge's shift.", "No negative state was found to be stable in the gap (though the crossing (0/−1) lies only 0.08 eV inside the conduction band).", "At a charge of +3, with one unpaired electron and 66% of the atoms' spin on one Mo, it has 3 N at 1.92 to 2.00 Å and 1 Mg at 2.28 Å, and one Mg atom has moved 1.6 Å away from it. At a charge of +1, with one unpaired electron and 53% of the atoms' spin on one Mo, it has 3 N at 1.76 to 2.11 Å. At a charge of 0, it has 4 N at 1.77 to 2.15 Å.", "At a charge of 0 the defect can capture a hole from the valence-band top, which frees 0.65 eV. The atoms then move, by 1.8 amu^½ Å in mass-weighted distance, and give 0.17 eV to phonons, so the emission peaks at 0.48 eV. Of that relaxation, 0.03 eV is the correction for the cell's size, mostly for the ions' polarisation beyond it. The motion and its forces are only those within the cell. By the forces that set off that motion, the phonons' mean energy is 41 meV, and so the Huang–Rhys factor is 4.1. That makes the band 0.20 eV wide at half its height in the cold, and 0.24 eV at 300 K. The two states' parabolas cross 0.34 eV up, which is the classical barrier to capture without light. Any error in HSE06's gap passes into these energies. Stiff modes rule the phonons' mean energy, so the Huang–Rhys factor is a lower bound. In our tests in GaN, this method's emission peaks were 0.15 to 0.9 eV too low.", "The closed shell at a charge of +2 came out unstable beside a stable open one, from whose structure it wasn't started. So a lower form or spin of it may have been missed, and its energy and levels aren't settled. That charge may be the lowest in mid-gap, so the energy there isn't settled.", "These numbers aren't settled, and are only for information. The charges that came out stable are +3, +1 and 0. With the Fermi level at the valence-band top, the formation energy came out at 13.55 eV at a charge of +4 and 13.31 eV at +2. Counted from the valence-band top, the runs put the level (+3/+1) at 0.28 eV. In mid-gap the formation energy came out at 13.80 eV.", "With the Fermi level at the valence-band top, the formation energy is 17.65 eV at a charge of −2. By these runs that charge is never stable, and in a larger cell the defect may not keep it.", "The size correction reaches 1.8 eV, so the energy at a charge of +3 is less sure. Its structure at a charge of +2 isn't described here, and may differ by bonds that are broken or made. Each charge's spin was chosen in PBEsol, at a k-point that splits degenerate levels, so a higher one may be the true one. Only its likeliest places were calculated, so a lower one may have been missed. Only the nearest neighbours are listed, so longer bonds may be left out.", "The remaining notes are on the crystal's structure and ground state.", "At its size, the gap in r²SCAN is typically 20 to 40% too narrow, by our tests, and can be under half the real one."]}, "run_times": {"this_property": ["Our DFT code, r²SCAN single point (8 atoms, 192 k-points): 4 s on 4 vCPUs (AMD EPYC).", "Our DFT code, HSE06 single point with band energies (8 atoms, 243 k-points, bands at 1 k-point): 13 s on 16 vCPUs (AMD EPYC).", "Our DFT code, HSE06 single point (8 atoms, 243 k-points): 11 s on 16 vCPUs (AMD EPYC).", "Our DFT code, r²SCAN single point with band energies (8 atoms, 300 k-points, bands at 4 k-points): 5 s on 4 vCPUs (AMD EPYC).", "Our DFT code, r²SCAN DFPT Γ-point phonons, permittivity and Born charges with their ground state (8 atoms, 243 k-points, 243-point k-mesh for the density and further k-points of its own for the field's response): 12 s on 16 vCPUs (AMD EPYC).", "pydefect, finite-size charge corrections, 21 runs: 2 to 3 s each on 4 vCPUs, summing to 46 s.", "Its runs, timed or not, include those on the perfect crystal, and any on an element, but not those behind its hull of competing phases."]}}